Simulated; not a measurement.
{"formula": "C11H15N3O3", "space_group": "P-1", "property": "effective masses", "method": {"name": "r²SCAN+rVV10 without spin–orbit coupling or phonons, as the bare bands' conductivity masses, averaged over each edge's carriers at 300 K", "program": "The DFT code and BoltzTraP2 26.3.1"}, "notes": ["A carrier's mass is the harmonic mean over directions.", "The distance to the next band is the least at one k-point, among the states within 0.1 eV of the edge.", "A density-of-states mass gives the effective density of states at 300 K, and can lie under the conductivity mass where a band isn't parabolic.", "Values are capped at 50 mₑ. A heavier mass is only rough, and the interpolation's noise can make it far too light.", "Coordinates of k are in the reciprocal axes of the conventional cell.", "The remaining notes are on the crystal's structure and ground state.", "In a crystal of molecules, the gap in r²SCAN+rVV10 was typically 35 to 45% narrower than by G₀W₀ in our tests."], "values": {"electron_mass_mₑ": 3.4, "electron_masses_by_direction_mₑ": {"at 7° from the normal to the ac plane": 1.4, "along a": 7.6, "normal to the ab plane": "over 50"}, "electron_density_of_states_mass_mₑ": 4.5, "effective_density_of_conduction_states_at_300_K_per_cm3": 2.4e+20, "conduction_bottom_at": "Γ", "distance_to_the_next_conduction_band_eV": 0.26, "hole_mass_mₑ": 14, "hole_masses_by_direction_mₑ": {"along a": 4.8, "at 7° from the normal to the ac plane": "over 50", "normal to the ab plane": "over 50"}, "hole_density_of_states_mass_mₑ": 12, "effective_density_of_valence_states_at_300_K_per_cm3": 9.8e+20, "valence_top_at": "zone-boundary point k = (0, 0, 0.5)", "distance_to_the_next_valence_band_eV": 0.13}, "structure": {"cell": {"a": 6.797, "b": 7.472, "c": 12.795, "alpha": 89.12, "beta": 74.72, "gamma": 64.46}, "sites": [["C", "2i", 0.0953, 0.1255, 0.1424], ["C", "2i", 0.1354, 0.2529, 0.6856], ["C", "2i", 0.1514, 0.1988, 0.4976], ["C", "2i", 0.2322, 0.0491, 0.6937], ["C", "2i", 0.2397, 0.2675, 0.9871], ["C", "2i", 0.2505, 0.989, 0.5063], ["C", "2i", 0.2908, 0.9155, 0.604], ["C", "2i", 0.303, 0.8611, 0.413], ["C", "2i", 0.3926, 0.3583, 0.9322], ["C", "2i", 0.3919, 0.238, 0.143], ["C", "2i", 0.3931, 0.6966, 0.6122], ["H", "2i", 0.0215, 0.4746, 0.5881], ["H", "2i", 0.0653, 0.7535, 0.8101], ["H", "2i", 0.0622, 0.0452, 0.0841], ["H", "2i", 0.0925, 0.331, 0.8365], ["H", "2i", 0.1722, 0.0253, 0.1982], ["H", "2i", 0.2603, -0.0014, 0.7703], ["H", "2i", 0.2683, 0.6405, 0.6129], ["H", "2i", 0.3108, 0.5162, 0.9643], ["H", "2i", 0.3658, 0.3926, 0.1453], ["H", "2i", 0.3423, 0.2067, 0.2267], ["H", "2i", 0.4165, 0.3474, 0.8446], ["H", "2i", 0.447, 0.6611, 0.6858], ["H", "2i", 0.4282, 0.8612, 0.8951], ["H", "2i", 0.4414, 0.7118, 0.0526], ["H", "2i", 0.4597, 0.3845, 0.4577], ["O", "2i", 0.0713, 0.3922, 0.7649], ["O", "2i", 0.1087, 0.2754, 0.4139], ["O", "2i", 0.1023, 0.2515, 0.9428], ["N", "2i", 0.1029, 0.3203, 0.5903], ["N", "2i", 0.2494, 0.2063, 0.0849], ["N", "2i", 0.3438, 0.7568, 0.336]], "relaxed_in": "r²SCAN+rVV10", "starting_structure": "a measured one from the Crystallography Open Database"}, "ground_state": {"method": "r²SCAN+rVV10", "program": "dft", "energy_above_hull_meV_per_atom": 161, "magnetic_order": "none"}, "notes_on_the_results": {"notes": ["Electrons, whose edge lies at Γ: 1.35 mₑ at 7° from the normal to the ac plane, 7.61 along a and 2400 normal to the ab plane, with a harmonic mean of 3.44. Their density-of-states mass, with all bands and valleys, is 4.52 mₑ. At the edge's own wavevector, the next band lies 0.33 eV higher. Among the states within 0.1 eV of the edge, that vertical distance falls to about 0.26 eV.", "The valence band comes within 0.02 eV of its top at Γ too.", "Holes, whose edge lies at the zone-boundary point k = (0, 0, 0.5): 4.84 mₑ along a, 220 at 7° from the normal to the ac plane and 2200 normal to the ab plane, with a harmonic mean of 14.2. Their band comes within 0.02 eV of that edge at Γ, where the gap counts as direct. Their density-of-states mass, with all bands and valleys, is 11.5 mₑ. At the edge's own wavevector, the next band lies 0.35 eV lower. Among the states within 0.1 eV of the edge, that vertical distance falls to about 0.13 eV.", "The remaining notes are on the crystal's structure and ground state.", "Its volume ends 7% smaller than in the measured structure from which it began. The calculation leaves out thermal and zero-point expansion."], "on_the_method": {"known_error": "We have no test on crystals of molecules or on bands as narrow as its electrons' and holes', whose masses depend strongly on the functional, and whose real carriers often hop as small polarons."}}, "run_times": {"this_property": ["r²SCAN+rVV10 single point with band energies, 5 runs (64 atoms, 24 k-points): from 18 s (bands at 255 k-points) to 95 s (bands at 320 k-points) on 16 vCPUs, summing to 4.1 min.", "BoltzTraP2, band interpolation and Boltzmann transport (64 atoms, 4 bands, 567 irreducible k-points): 4 s on 4 vCPUs (Intel Xeon).", "Together these used 66 vCPU-minutes."]}}